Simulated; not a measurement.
{"formula": "Na2PbCuF6", "space_group": "P2_1/c", "property": "orbital make-up of the electronic states", "method": {"name": "r²SCAN+U (U = 3 eV on Cu), with Löwdin's projections of the states", "program": "our DFT code", "known_error": "In our tests on eleven compounds of Cr to Ni, VASP's U, which acts on other orbitals than our DFT code's, gave the d states 1 to 9 points more of the valence edge, in one made the lowest empty state another band's, and moved the d states' centre up by up to 0.4 eV and the anion's p down by up to 0.6 in the five where those were compared, while another choice of orbitals often changes a share by 10 to 60% of itself."}, "notes": ["Our DFT code projects the states on free atoms' orbitals, made orthogonal by Löwdin's method, and our own script averages over energy, so counts and shares are approximate.", "A shell's centre is the mean energy of the middle 80% of its filled states, over all its element's atoms, and its marks are the means around their 10% and 90% points. Its count includes its share of the bonds, so a formally empty shell has one too.", "What a shell has below the lowest energy that is counted, as in the 2s bands of N, O and F, is left out, so its count can be short.", "Energies are from the valence-band top, and states are counted down to −12 eV, or −17 for Pb 6s. A shell may have gaps between its marks, so its centre is a mean and needn't be a level. Weight in a distant band can pull a mark far out, and the centre too.", "The U lowers the filled states of the shell that it acts on and raises the empty ones, so these figures depend on its size.", "The shares of the highest filled and the lowest empty state are means over any states that are degenerate with them. Those within 0.3 eV can differ, since a flatter band nearby can outweigh that state.", "The rest of the states lies in shells that aren't named, such as most elements' outer s, or in no orbital, as between the atoms. Most metals' empty p shells aren't projected on, so their neighbours' counts and shares take in part of that weight.", "These states are calculated without spin–orbit coupling, which would split Pb 6p.", "The remaining notes are on the crystal's structure and ground state.", "In our tests on five chlorides and bromides, the gap in r²SCAN with a U was up to 1.5 eV too narrow. We have tested no fluoride, whose gap may be several eV too narrow.", "r²SCAN+U can choose the wrong magnetic order, or give one to a crystal that really has none.", "Where Cu is beyond divalent, the gap and the moments can be false: r²SCAN with a U gave both to LaCuO₃, whose films are paramagnetic metals (Wang et al., arXiv:2504.07369, 2025)."], "caution": "The crystal's structure or ground state is in some doubt; see the notes after the results.", "structure": {"cell": {"a": 5.669, "b": 5.755, "c": 9.795, "beta": 119.08}, "sites": [["Na", "4e", 0.2907, 0.0604, 0.7627], ["Pb", "2a", 0, 0, 0], ["Cu", "2d", 0.5, 0, 0.5], ["F", "4e", 0.1026, 0.0916, 0.2654], ["F", "4e", 0.3236, 0.6804, 0.0879], ["F", "4e", 0.4183, 0.2213, 0.0787]], "relaxed_in": "r²SCAN+U (U = 3 eV on Cu)", "starting_structure": "a calculated one from the Alexandria database"}, "values": {"filled_shells": {"Pb 6s": {"electrons_per_atom": 1.9, "centre_eV": -4.9, "lower_mark_eV": -7.1, "upper_mark_eV": -0.3}, "Pb 6p": {"electrons_per_atom": 0.7, "centre_eV": -3.62, "lower_mark_eV": -5.1, "upper_mark_eV": -2.2}, "Cu 3d": {"electrons_per_atom": 9.1, "centre_eV": -3.21, "lower_mark_eV": -5.5, "upper_mark_eV": -1.3}, "F 2p": {"electrons_per_atom": 5.7, "centre_eV": -3.03, "lower_mark_eV": -4.9, "upper_mark_eV": -1.6}}, "shares_within_0.3_eV_of_the_valence_band_top_percent": {"F 2p": 59, "Pb 6s": 23, "Cu 3d": 16, "the rest": 2}, "shares_within_0.3_eV_of_the_conduction_band_bottom_percent": {"Cu 3d": 77, "F 2p": 18, "Pb 6p": 2, "Pb 6s": 1, "the rest": 3}, "shares_of_the_highest_filled_state_percent": {"F 2p": 59, "Pb 6s": 22, "Cu 3d": 18, "the rest": 2}, "shares_of_the_lowest_empty_state_percent": {"Cu 3d": 76, "F 2p": 17, "Pb 6p": 3, "Pb 6s": 1, "the rest": 3}}, "ground_state": {"method": "r²SCAN+U", "program": "our DFT code", "energy_above_hull_meV_per_atom": 65, "magnetic_order": "antiferromagnetic"}, "notes_on_the_results": {"notes": ["The remaining notes are on the crystal's structure and ground state.", "The electrons with a U may settle in several states, and this is the lowest that a search found in this cell."]}, "run_times": {"this_property": ["Our DFT code, r²SCAN+U single point with density of states (40 atoms, 45 k-points, 420-point k-mesh for the density of states, spin-polarised): 1.8 min on 16 vCPUs (AMD EPYC)."]}}